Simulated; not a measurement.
{"formula": "V5W4Fe", "space_group": "P4/mmm", "property": "electric field gradients and quadrupole couplings", "method": {"name": "r²SCAN", "program": "dft", "known_error": "In our tests on 74 crystals, none a known magnet or with a U, 83 quadrupole couplings lay typically 10% from the measured ones, but small ones can be far off, and in four salts with nearly degenerate d orbitals Fe's Mössbauer splittings were mostly 1.6 to 3 times too large."}, "notes": ["The gradients are for atoms at rest. Vzz is the tensor's principal value of largest size. A coupling is the size of eQVzz/h, for the isotope's tabulated quadrupole moment Q (Stone, IAEA, INDC(NDS)-0833, 2021). A site's number counts its element's sites in the structure's order.", "Spin–orbit coupling is left out, which can move the gradients at and beside W. In our tests it moved some heavy elements' by next to nothing, and Bi's in Bi₂Se₃ by over half.", "We haven't compared a gradient at W1 and W2 with measurement, so the known error doesn't cover it.", "The gradients are those of the magnetic state, whose order, uneven filling of the orbitals or slight distortion can give a site a gradient or an asymmetry that the structure's symmetry forbids. Where it makes a site's atoms differ, the largest is given. An NQR line leaves out the hyperfine field of that order, which would split it.", "The remaining notes are on the crystal's structure and ground state.", "r²SCAN puts the magnetic metals Cr, Fe and Co too low in energy beside many of their compounds, so one that has been made can seem unstable, most of all where that element is among its competing phases.", "r²SCAN can give a metal moments that are too large, or that the real one lacks, and can choose the wrong order."], "caution": "Some of these results are doubtful; see the notes after them.", "structure": {"cell": {"a": 3.048, "c": 15.18}, "sites": [["V", "1a", 0, 0, 0], ["V", "2g", 0, 0, 0.2037], ["V", "2g", 0, 0, 0.4052], ["W", "2h", 0.5, 0.5, 0.1015], ["W", "2h", 0.5, 0.5, 0.3047], ["Fe", "1d", 0.5, 0.5, 0.5]], "relaxed_in": "r²SCAN", "starting_structure": "a calculated one from the Alexandria database"}, "values": {"sites": {"V1": {"Vzz_1e21_V_per_m2": 0.19, "asymmetry": 0.0, "Vzz_axis": "along c", "isotope": "51V", "quadrupole_coupling_size_MHz": 0.238, "highest_NQR_line_MHz": 0.051}, "V2": {"Vzz_1e21_V_per_m2": 0.0}, "V3": {"Vzz_1e21_V_per_m2": 0.69, "asymmetry": 0.0, "Vzz_axis": "along c (towards a neighbouring V)", "isotope": "51V", "quadrupole_coupling_size_MHz": 0.873, "highest_NQR_line_MHz": 0.187}, "W1": {"Vzz_1e21_V_per_m2": 0.24, "asymmetry": 0.0}, "W2": {"Vzz_1e21_V_per_m2": 6.12, "asymmetry": 0.0}, "Fe": {"Vzz_1e21_V_per_m2": -2.96, "asymmetry": 0.0}}}, "ground_state": {"method": "r²SCAN", "program": "dft", "energy_above_hull_meV_per_atom": 21, "magnetic_order": "ferrimagnetic", "kind_of_order_is_decided_in_this_method": false}, "notes_on_the_results": {"notes": ["At V1, a coarser mesh of k-points changes the gradient by 9%.", "By Löwdin's projections, V1's d orbitals hold 3.99 electrons, and dxy + dx²−y² − (dxz + dyz)/2 − dz² is 0.00, with z along the axis of Vzz; V3's d orbitals hold 3.95 electrons, and dxy + dx²−y² − (dxz + dyz)/2 − dz² is −0.01, with z along the axis of Vzz. These counts move charge from anions to cations, so they compare only between sites with like neighbours, and to about 0.03 electron. A positive imbalance makes Vzz more positive, but uneven p orbitals, which aren't counted, often outweigh it.", "At V2, Vzz is under 0.005 in size, and is counted as zero.", "At W1, W2 and Fe, a coarser mesh of k-points may change the gradient by up to a quarter, or by 0.04 × 10²¹ V/m² where it is small.", "The remaining notes are on the crystal's structure and ground state.", "The magnetic order is undecided, since the lowest states are too close to rank with confidence."]}, "run_times": {"this_property": ["r²SCAN single point with electric field gradients, 2 runs (10 atoms, spin-polarised): 63 s (1,350 k-points) and 87 s (2,888 k-points) on 16 vCPUs (AMD EPYC).", "r²SCAN single point (10 atoms, 676 k-points, spin-polarised): 32 s on 16 vCPUs (AMD EPYC).", "Together these used 49 vCPU-minutes."]}}